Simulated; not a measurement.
{"material": "amorphous Hf₈₀Al₂₀ oxide", "nominal_atomic_percent": {"Al": 6.9, "Hf": 27.59, "O": 65.52}, "how_its_cells_were_made": "The learned potential PET-MAD-S 1.6 cooled 6 melts of about 100 atoms (starting temperature 4100 to 4400 K) at 90 to 98 K/ps, with its pressure corrected to DFT's, to 45% of their starting temperature, and then to 300 K in a few ps. VASP, in r²SCAN+rVV10 without spin, then relaxed each glass's atoms and volume at 0 K. Springs kept the hot anions from pairing. So fast a quench leaves more disorder than a real glass has, and the composition may really crystallise or unmix.", "cell": "Number 2 of 6. One cell's values scatter about the glass's.", "atoms_in_the_cell": {"Al": 8, "Hf": 27, "O": 66}, "structure": {"method": "A learned potential's quench, last relaxed in r²SCAN+rVV10 by our DFT code.", "cubic_cell_side_angstrom": 10.591, "positions_angstrom": {"Al": [[7.35, 10.03, 0.67], [8.11, 10.2, 8.1], [6.44, 8.24, 9.13], [4.09, 7.95, 5.24], [7.23, 7.91, 6.1], [3.16, 7.9, 8.14], [9.27, 4.63, 2.44], [1.59, 4.71, 1.73]], "Hf": [[7.81, 1.89, 2.53], [1.61, 3.04, 6.97], [2.96, 0.32, 2.98], [0.38, 10.43, 8.6], [4.02, 4.97, 9.82], [0.4, 5.15, 8.91], [2.77, 0.14, 6.21], [10.39, 0.01, 1.44], [5.26, 4.88, 6.19], [9.85, 5.68, 5.85], [2.06, 2.49, 10.08], [5.75, 1.98, 8.34], [0.2, 2.26, 3.97], [8.53, 7.49, 3.23], [6.01, 10.56, 5.59], [8.91, 7.55, 10.54], [4.09, 9.68, 10.3], [1.55, 7.89, 0.14], [8.06, 2.38, 5.8], [7.67, 5.02, 8.27], [4.6, 4.13, 2.58], [5.04, 1.56, 0.99], [9.86, 9.72, 5.48], [1.46, 8.0, 3.35], [4.98, 7.65, 1.95], [2.29, 5.23, 5.13], [9.24, 2.6, 9.99]], "O": [[1.84, 1.7, 5.27], [5.7, 8.5, 5.32], [2.74, 4.76, 3.25], [4.72, 8.29, 8.81], [7.87, 9.33, 9.68], [4.86, 5.72, 1.21], [6.78, 6.21, 6.57], [9.75, 1.24, 5.64], [5.99, 8.67, 0.42], [9.5, 9.34, 7.48], [4.62, 0.7, 7.11], [8.66, 4.13, 6.57], [1.89, 9.74, 4.34], [4.19, 0.04, 4.64], [2.3, 9.19, 9.16], [5.73, 0.43, 9.87], [8.6, 8.92, 1.52], [7.42, 2.92, 9.06], [3.19, 8.68, 6.56], [7.22, 0.88, 7.14], [3.81, 6.35, 5.93], [1.49, 9.31, 1.7], [6.9, 8.92, 7.52], [6.5, 0.44, 1.89], [0.61, 3.86, 5.27], [0.97, 10.0, 6.7], [10.17, 8.75, 3.59], [4.27, 9.99, 1.78], [1.43, 6.56, 1.76], [9.43, 6.18, 7.75], [6.6, 7.51, 3.03], [8.57, 0.88, 0.66], [8.73, 3.32, 1.36], [1.22, 1.26, 2.47], [2.01, 1.3, 8.07], [8.96, 6.29, 1.56], [6.21, 3.2, 6.72], [3.49, 7.93, 0.56], [3.94, 2.09, 2.66], [0.46, 1.25, 10.46], [3.17, 0.91, 0.17], [0.95, 6.69, 4.79], [0.16, 3.1, 8.46], [0.31, 3.97, 2.71], [2.59, 6.51, 9.15], [3.06, 3.91, 0.86], [9.26, 0.9, 8.69], [9.09, 4.64, 9.64], [0.07, 6.77, 10.04], [5.43, 4.7, 4.23], [8.86, 7.52, 5.43], [9.46, 0.77, 3.08], [0.78, 4.07, 0.16], [7.87, 9.71, 5.2], [8.78, 3.07, 3.98], [10.48, 9.21, 10.29], [4.65, 2.86, 9.82], [6.13, 3.07, 1.74], [3.36, 3.83, 6.21], [6.77, 1.5, 4.46], [7.37, 6.77, 9.47], [2.55, 3.96, 8.74], [3.57, 7.72, 3.55], [1.13, 5.29, 6.99], [5.42, 5.07, 8.47], [8.99, 5.61, 3.9]]}}, "density": {"method": "The volume that VASP's r²SCAN+rVV10 gave after the learned potential's quench.", "known_error": "It was 4% from the measured density (root mean square) in 45 oxide glasses and dense films.", "g_per_cm3": 8.51}, "thermal_conductivity": {"method": "Calculated by the harmonic theory of Allen and Feldman, in r²SCAN+rVV10 without spin, by our plane-wave PAW DFT code. That relaxed the cell's atoms again at its volume, to 0.003 eV/Å, and found its force constants by perturbation theory, at 500 eV and Γ. They were interpolated to 4×4×4 wavevectors, with the long-ranged forces of the Born charges. A mode's diffusivity sums its couplings to the others by the heat flux, and we gave that sum's delta function a Gaussian's standard deviation of 1.2 meV, which is four spacings of the lower half of the modes. The modes have Bose–Einstein statistics, and the structure is frozen at every temperature. Anharmonicity, the long free paths of sound waves, any electrons' heat and a film's interfaces are left out.", "known_error": "It usually reads low, and it failed its check on films. For about 55 bulk oxide glasses at room temperature, it gave a median 0.8 of the measured value, and 0.65 to 1.1 for eight in ten. About a quarter of those were measured as diffusivities, which we multiplied by our own heat capacities. For 19 oxide and nitride films the median was 0.8 too, but that range was 0.5 to 1.6, and it predicted the changes between one laboratory's films no better than assuming none. In–Zn and In–Ga–Zn oxides read 0.45 to 0.75, and no oxide of Hf or Zr could be checked. Other temperatures are nearly unchecked, and the cold values can be much lower still, as Si₃N₄'s was at 100 K.", "cautions": ["Some of these results are doubtful; see the notes after them."], "at_300_k_w_per_m_k": 0.905, "along_x_y_and_z_at_300_k_w_per_m_k": [0.958, 0.859, 0.897], "by_temperature_w_per_m_k": {"100 K": 0.405, "150 K": 0.58, "200 K": 0.721, "250 K": 0.827, "300 K": 0.905, "400 K": 1.0, "500 K": 1.06, "600 K": 1.09}, "notes_on_the_results": {"cautions": ["In this cell, the Bragg reflections are near or over our limit for a glass, so there may be some crystalline order."]}}, "dielectric_response": {"method": "Perturbation theory in r²SCAN+rVV10 by our DFT code, on a shifted 2×2×2 mesh, with the ions' part from the harmonic modes at Γ. One soft mode can dominate that part in a cell.", "known_error": "These weren't themselves checked against measurements. In 356 oxide cells both constants were a median 2% above those of a method in VASP, whose static constant erred by about 25% against measured oxides. That one was 1.6 to 1.8 times too high for five of nine films with much La or Zr, and only 0.4 to 0.6 of the four highest measured constants, those of Nb₂O₅, SrTa₂O₆, LaLuO₃ and a bismuth borate.", "electronic_dielectric_constant": 4.15, "static_dielectric_constant": 19.8, "mean_born_charges_e": {"Al": 3.06, "Hf": 4.9, "O": -2.38}}, "run_times": ["r²SCAN+rVV10 relaxation, perturbation theory with a field and Allen–Feldman sums in our DFT code (101 atoms): 543 s on 16 vCPUs (AMD EPYC)."]}